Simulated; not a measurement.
{"formula": "Ca6FeN5", "space_group": "P6_3/mcm", "property": "band gap", "method": {"name": "HSE06, without phonons or spin–orbit coupling", "program": "dft", "known_error": "In our tests on 44 magnetic insulators of 3d metals, HSE06 missed the measured gap, mostly an edge of absorption, by 0.7 eV on average, and was usually too wide."}, "notes": ["Whether the gap is direct is left open, since the calculated cell is nearly 2 copies of a smaller one, whose bands it folds together.", "HSE06 can open a false gap in a magnetic chalcogenide, pnictide or intermetallic compound of V, Cr, Fe, Co or Ni that is really a metal, or make a real gap far too wide: in one of our tests three times the measured one.", "The remaining notes are on the crystal's structure and ground state.", "r²SCAN can choose the wrong magnetic order, or give one to a crystal that really has none."], "caution": "The crystal's structure or ground state is in some doubt; see the notes after the results.", "values": {"band_gap_eV": 1.46, "gap_type": null, "least_direct_gap_eV": null}, "structure": {"cell": {"a": 6.211, "c": 12.182}, "sites": [["Ca", "12k", 0.3994, 0, 0.1207], ["Fe", "2a", 0, 0, 0.25], ["N", "4d", "1/3", "2/3", 0], ["N", "6g", 0.7122, 0, 0.25]], "relaxed_in": "r²SCAN", "starting_structure": "a calculated one from the Materials Project"}, "ground_state": {"method": "r²SCAN", "program": "dft", "energy_above_hull_meV_per_atom": 0, "band_gap_eV": 0.41, "magnetic_order": "antiferromagnetic"}, "notes_on_the_results": {"notes": ["The remaining notes are on the crystal's structure and ground state.", "A distortion to a lower symmetry shifts atoms by up to 0.10 Å, which is averaged out in the structure that is given."]}, "run_times": {"this_property": ["HSE06 single point with band energies (48 atoms, 8 k-points, bands at 3 k-points, spin-polarised): 4.3 min on 32 vCPUs (AMD EPYC)."]}}